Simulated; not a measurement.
{"formula": "KSrUBr6", "space_group": "P-31c", "property": "band gap", "method": {"name": "HSE06, without phonons or spin–orbit coupling", "program": "dft", "known_error": "We have no test on such magnets, and in our tests on four magnetic dioxides of actinides HSE06 missed the measured gap by 0.3 eV on average."}, "notes": ["Spin–orbit coupling, which is left out, splits a partly filled f shell, and may change this gap markedly.", "The remaining notes are on the crystal's structure and ground state.", "The ground state's moments on uranium are the spins alone, without the orbital moments that spin–orbit coupling brings. The real moments on uranium, and their order, may be quite different, or they may vanish.", "r²SCAN+U can choose the wrong magnetic order, or give one to a crystal that really has none."], "caution": "The crystal's structure or ground state is in some doubt; see the notes after the results.", "values": {"band_gap_eV": 3.28, "gap_type": "direct", "valence_top_at": "M", "conduction_bottom_at": "M", "least_direct_gap_eV": 3.28, "band_gap_with_spin_orbit_eV": null, "sizes_of_the_largest_moments_within_atomic_spheres_μB": {"U": 2.79}}, "structure": {"cell": {"a": 7.773, "c": 13.799}, "sites": [["K", "2b", 0, 0, 0], ["Sr", "2c", "1/3", "2/3", 0.25], ["U", "2d", "2/3", "1/3", 0.25], ["Br", "12i", 0.012, 0.3667, 0.6299]], "relaxed_in": "r²SCAN+U (U = 1 eV on uranium)", "starting_structure": "a calculated one from the Alexandria database"}, "ground_state": {"method": "r²SCAN+U", "program": "dft", "energy_above_hull_meV_per_atom": 30, "band_gap_eV": 2.58, "band_gap_with_spin_orbit_eV": 2.34, "magnetic_order": "ferromagnetic", "kind_of_order_is_decided_in_this_method": false}, "notes_on_the_results": {"notes": ["Both edges belong to the majority spin.", "HSE06 with spin–orbit coupling isn't set up here for magnets. The change that the coupling makes in r²SCAN+U would leave a gap of 3.04 eV, but what it does to this partly filled shell there needn't hold in HSE06.", "The remaining notes are on the crystal's structure and ground state.", "The magnetic order is undecided, since the lowest states are too close to rank with confidence. The spins lie 7.8 Å or more apart and hardly couple, so they would be paramagnetic at all but the lowest temperatures."]}, "run_times": {"this_property": ["HSE06 single point with band energies (18 atoms, 12 k-points, bands at 2 k-points, spin-polarised): 5.7 min on 16 vCPUs (Intel Xeon).", "HSE06 single point with band energies (18 atoms, 12 k-points, bands at 2 k-points, spin-polarised): 3.8 min on 32 vCPUs (Intel Xeon).", "PBEsol+U single point, 5 runs (18 atoms, 2×2×2 k-mesh, spin-polarised): 22 s to 6.8 min each on 4 vCPUs (Intel Xeon), summing to 16 min.", "PBEsol+U search for the lowest filling of the orbitals (18 atoms, 2×2×2 k-mesh, spin-polarised, light settings): 9.2 min on 4 vCPUs (Intel Xeon).", "Together these used 5.2 vCPU-hours."]}}